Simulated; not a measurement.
{"formula": "La3MgZn2", "space_group": "P4/mmm", "property": "relaxed structure and formation energy", "method": {"name": "r²SCAN", "program": "dft", "known_error": "On alloys and other crystals with few anions or none in our tests, it missed measured formation enthalpies by 0.05 eV per atom and volumes by 1.5% on average. Its competing phases and elements may have used any of our builds. Put on one zero, their energies agreed within 0.13 meV per atom in nine of ten, but about one magnetic run in fifty ended in another state."}, "notes": ["A learned potential took the relaxation's first steps, and DFT finished it. No distortion of lower symmetry was looked for, except any that an order of spins or orbitals brings, so the crystal may be unstable against one.", "The hull is built from a list of measured and predicted phases of these elements, in the same method. Most of those were relaxed by a learned potential and then loosely by DFT, which in a few left the potential's cell as it was.", "The states at the Fermi level are averaged over about 0.1 eV.", "A label such as La1 counts that element's sites, in the structure's order.", "The formation energy is relative to double hcp La, hcp Mg and hcp Zn.", "Our list of phases has no other structure of this formula, so none was compared."], "values": {"formation_energy_eV_per_atom": -0.263, "energy_above_hull_meV_per_atom": 1, "cohesive_energy_eV_per_atom": 3.0, "band_gap_eV": 0.0, "states_at_fermi_level_per_eV_per_atom": 0.95, "unenhanced_sommerfeld_coefficient_mJ_per_K2_per_mol_of_atoms": 2.24, "density_g_per_cm3": 5.64, "volume_Å3_per_atom": 28.05, "magnetic_order": "none", "dimensions_of_bonding": 3, "is_polar": false, "nearest_neighbours_Å": {"La–Zn": 3.2, "La–Mg": 3.48}, "neighbours": {"La1": "8 Zn at 3.28 Å and 6 La (2 at 3.61 and 4 at 3.81 Å)", "La2": "4 Zn at 3.20 Å, 4 Mg at 3.48 Å and 5 La (1 at 3.61 and 4 at 3.81 Å)", "Mg": "8 La at 3.48 Å", "Zn": "8 La (4 at 3.20 and 4 at 3.28 Å)"}, "shortest_distances_of_other_pairs_Å": {"Zn–Zn": 3.75, "Mg–Mg": 3.81, "Mg–Zn": 3.94}, "lowest_mixture_of_other_formulas": [{"formula": "La2MgZn", "space_group": "P4/mmm", "share_of_atoms": 0.667, "formation_energy_eV_per_atom": -0.231, "structure_is_from": "Alexandria"}, {"formula": "LaZn", "space_group": "Pm-3m", "share_of_atoms": 0.333, "formation_energy_eV_per_atom": -0.329, "structure_is_from": "the Materials Project"}], "energy_above_that_mixture_meV_per_atom": 1}, "structure": {"cell": {"a": 3.805, "c": 11.623}, "sites": [["La", "1a", 0, 0, 0], ["La", "2g", 0, 0, 0.3106], ["Mg", "1d", 0.5, 0.5, 0.5], ["Zn", "2h", 0.5, 0.5, 0.1612]], "relaxed_in": "r²SCAN", "before_relaxation": {"source": "a calculated one from the Alexandria database", "space_group": "P4/mmm", "cell": {"a": 3.812, "c": 11.61}, "sites": [["La", "1a", 0, 0, 0], ["La", "2g", 0, 0, 0.3122], ["Mg", "1d", 0.5, 0.5, 0.5], ["Zn", "2h", 0.5, 0.5, 0.1613]]}}, "notes_on_the_results": {"notes": ["The relaxed crystal is itself among the listed phases, one from Alexandria.", "No lower state came from starting with parallel or opposed spins."]}, "run_times": {"relaxation_and_ground_state": ["The learned potential PET-MAD, first guess at the structure, which DFT may not use (6 atoms): 12 s on 4 vCPUs (Intel Xeon).", "r²SCAN single point, 16 runs: from 8 s (6 atoms, 256 k-points, light settings) to 52 s (6 atoms, 256 k-points, spin-polarised, light settings) on 4 vCPUs (AMD EPYC), summing to 5.8 min.", "r²SCAN single point (12 atoms, 128 k-points, spin-polarised, light settings): 9 s on 16 vCPUs (AMD EPYC).", "r²SCAN relaxation (6 atoms, 256 k-points, 4 steps): 14 s on 4 vCPUs (AMD EPYC).", "r²SCAN single point with band energies (6 atoms, 256 k-points, bands at 126 k-points): 14 s on 4 vCPUs (AMD EPYC).", "Together these used 28 vCPU-minutes."]}}